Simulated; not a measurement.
{"formula": "PdCuSi", "space_group": "P4/nmm", "property": "orbital make-up of the electronic states", "method": {"name": "r²SCAN, with Löwdin's projections of the states", "program": "our DFT code", "known_error": "In our tests on 61 crystals, our DFT code and VASP agreed within 0.05 eV on a centre and 1 point on a share nine times in ten, but another choice of orbitals often changes a share by 10 to 60% of itself, and typically moves a centre by 0.1 eV, or by 0.3 for an early metal's d and 0.7 for a metal's p."}, "notes": ["Our DFT code projects the states on free atoms' orbitals, made orthogonal by Löwdin's method, and our own script averages over energy, so counts and shares are approximate.", "A shell's centre is the mean energy of the middle 80% of its filled states, over all its element's atoms, and its marks are the means around their 10% and 90% points. Its count includes its share of the bonds, so a formally empty shell has one too.", "Energies are from the Fermi level, and states are counted down to −12 eV, or −17 for Si 3p. A shell may have gaps between its marks, so its centre is a mean and needn't be a level. Weight in a distant band can pull a mark far out, and the centre too.", "Densities of states are of both spins, and are converged to about 5%, except beside narrow peaks and in dips. Those at the Fermi level are averaged over about 0.1 eV, so beside a steep edge they take in its tail.", "The rest of the states lies in shells that aren't named, such as most elements' outer s, or in no orbital, as between the atoms. Most metals' empty p shells aren't projected on, so their neighbours' counts and shares take in part of that weight."], "values": {"filled_shells": {"Pd 4d": {"electrons_per_atom": 9.3, "centre_eV": -4.25, "lower_mark_eV": -6.3, "upper_mark_eV": -2.6}, "Cu 3d": {"electrons_per_atom": 9.7, "centre_eV": -4.18, "lower_mark_eV": -5.7, "upper_mark_eV": -2.9}, "Si 3p": {"electrons_per_atom": 3.1, "centre_eV": -4.68, "lower_mark_eV": -7.4, "upper_mark_eV": -0.7}}, "states_at_the_fermi_level_per_eV_per_atom": 0.35, "mean_states_per_eV_per_atom_in_ranges_from_the_fermi_level": {"−1.5 to 0 eV": 0.27, "−0.3 to 0 eV": 0.41, "0 to 0.3 eV": 0.37, "0 to 1.5 eV": 0.39}, "shares_at_the_fermi_level_percent": {"Si 3p": 45, "Pd 4d": 23, "Cu 3d": 12, "the rest": 20}, "states_at_the_fermi_level_per_eV_per_atom_of_its_element": {"Pd 4d": 0.24, "Cu 3d": 0.13, "Si 3p": 0.46}}, "structure": {"origin_choice": 2, "cell": {"a": 3.558, "c": 6.322}, "sites": [["Pd", "2c", 0.25, 0.25, 0.3607], ["Cu", "2a", 0.75, 0.25, 0], ["Si", "2c", 0.25, 0.25, 0.7378]], "relaxed_in": "r²SCAN", "starting_structure": "a calculated one from the Alexandria database"}, "ground_state": {"method": "r²SCAN", "program": "our DFT code", "energy_above_hull_meV_per_atom": 103, "magnetic_order": "none"}, "notes_on_the_results": {"notes": ["Within 1.5 eV of the Fermi level the density of states, per eV and atom and averaged over about 0.1 eV, is highest (0.44) at +0.65 eV. Within 1.5 eV of the Fermi level it is lowest (0.11) at −1.30 eV."]}, "run_times": {"this_property": ["Our DFT code, r²SCAN single point with density of states (6 atoms, 600 k-points, 3,564-point k-mesh for the density of states): 43 s on 4 vCPUs (Intel Xeon)."]}}